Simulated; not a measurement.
{"formula": "SrZn2AsN", "space_group": "Cmcm", "property": "electric field gradients and quadrupole couplings", "method": {"name": "r²SCAN", "program": "dft", "known_error": "In our tests on 74 crystals, 83 quadrupole couplings of various elements lay typically 10% from the measured ones, and within 25% four times in five, though small ones can be far off."}, "notes": ["The gradients are for atoms at rest. Vzz is the tensor's principal value of largest size. A coupling is the size of eQVzz/h, for the isotope's tabulated quadrupole moment Q (Stone, IAEA, INDC(NDS)-0833, 2021)."], "caution": "The crystal's structure or ground state is in some doubt; see the notes after the results.", "structure": {"cell": {"a": 3.914, "b": 12.278, "c": 7.298}, "sites": [["Sr", "4c", 0, 0.4609, 0.25], ["Zn", "8f", 0, 0.1503, 0.0591], ["As", "4c", 0, 0.7319, 0.25], ["N", "4a", 0, 0, 0]], "relaxed_in": "r²SCAN", "starting_structure": "a calculated one from the Alexandria database"}, "values": {"sites": {"Sr": {"Vzz_1e21_V_per_m2": 11.4, "asymmetry": 0.45, "isotope": "87Sr", "quadrupole_coupling_size_MHz": 84.3, "highest_NQR_line_MHz": 13.8}, "Zn": {"Vzz_1e21_V_per_m2": -8.05, "asymmetry": 0.02, "isotope": "67Zn", "quadrupole_coupling_size_MHz": 23.8, "highest_NQR_line_MHz": 7.12}, "As": {"Vzz_1e21_V_per_m2": -9.07, "asymmetry": 0.67, "Vzz_axis": "along b", "isotope": "75As", "quadrupole_coupling_size_MHz": 68.2, "highest_NQR_line_MHz": 36.5}, "N": {"Vzz_1e21_V_per_m2": 5.74, "asymmetry": 0.27, "isotope": "14N", "quadrupole_coupling_size_MHz": 2.84, "highest_NQR_line_MHz": 2.32}}}, "ground_state": {"method": "r²SCAN", "program": "dft", "energy_above_hull_meV_per_atom": 48, "magnetic_order": "none"}, "notes_on_the_results": {"notes": ["By Löwdin's projections, As's p orbital along the axis of Vzz holds 1.52 electrons, and the two across it 1.49 each on average. These counts move charge from anions to cations, so they compare only between sites with like neighbours, and to about 0.03 electron. In our tests an imbalance of under 0.2 electron followed the gradient poorly.", "The remaining notes are on the crystal's structure and ground state.", "In r²SCAN, a gap as narrow as this crystal's is often half the real one, or less."]}, "run_times": {"this_property": ["r²SCAN single point with electric field gradients (10 atoms, 240 k-points): 14 s on 4 vCPUs (AMD EPYC).", "r²SCAN single point (10 atoms, 240 k-points): 20 s on 4 vCPUs (AMD EPYC).", "Together these used 2.3 vCPU-minutes."]}}